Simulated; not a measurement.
{"formula": "CsGdZnTe3", "space_group": "Cmcm", "property": "relaxed structure and ground state", "method": {"name": "r²SCAN0", "program": "dft", "in_general": "The crystal is relaxed with density functional theory in a plane-wave PAW code, using r²SCAN0, a hybrid of r²SCAN with a quarter of exact exchange, with spin. DFT starts from a learned potential's guess (PET-MAD or PET-OMat) where that lies near the starting structure, and from the starting structure too where the guess goes far. A few collinear magnetic orders are tried wherever a moment survives, and the relaxation keeps the starting symmetry unless such an order lowers it. All this is at 0 K, for perfectly ordered crystals, without zero-point energy, spin–orbit coupling, a Hubbard U or long-range dispersion forces. Here r²SCAN relaxes each crystal first and searches its magnetic orders. r²SCAN0 then relaxes it again on a coarser k-mesh, and its energy is corrected to the usual mesh by the change that r²SCAN shows between the two. In HSE06, where we tested it, that leaves an error of about 2 meV per atom in an insulator, and up to 20 in a metal. Where both functionals give a crystal no moments and a gap of over 0.15 eV, and r²SCAN shows that the coarser mesh displaces its structure, that is corrected in the same way."}, "caution": "Some of these results are doubtful; see the notes after them.", "structure": {"cell": {"a": 4.458, "b": 17.009, "c": 11.832}, "sites": [["Cs", "4c", 0, 0.2558, 0.25], ["Gd", "4a", 0, 0, 0], ["Zn", "4c", 0, 0.5384, 0.25], ["Te", "4c", 0, 0.9422, 0.25], ["Te", "8f", 0, 0.3793, 0.5616]], "relaxed_in": "r²SCAN0", "starting_structure": "a measured one from the Crystallography Open Database", "before_relaxation": {"space_group": "Cmcm", "cell": {"a": 4.416, "b": 16.715, "c": 11.699}, "sites": [["Cs", "4c", 0, 0.2562, 0.25], ["Gd", "4a", 0, 0, 0], ["Zn", "4c", 0, 0.54, 0.25], ["Te", "4c", 0, 0.9411, 0.25], ["Te", "8f", 0, 0.3762, 0.5584]]}}, "values": {"volume_Å3_per_atom": 37.39, "density_g_per_cm3": 5.47, "formation_energy_eV_per_atom": -1.418, "band_gap_eV": 3.09, "magnetic_order": "antiferromagnetic", "net_spin_moment_μB_per_formula_unit": 0.0, "largest_atomic_spin_moment_μB": 7.07}, "measured": ["Measured at 153 K: a = 4.416 Å, b = 16.715 Å and c = 11.699 Å (Yao et al., Inorganic Chemistry, 2004; COD 4312032). The relaxed volume is 3.9% larger. In the measured cell, the relaxed fractional coordinates put every atom within 0.07 Å of its measured place."], "notes_on_the_results": {"notes": ["Relaxed CsGdZnTe₃: space group Cmcm, 12 atoms in the primitive cell, 37.39 Å³ per atom, 5.47 g/cm³", "Neighbours: Cs has 8 Te (2 at 3.88, 4 at 3.90 and 2 at 4.24 Å). Gd has 6 Te at 3.12 Å [GdTe₆ octahedron]. Zn has 4 Te (2 at 2.63 and 2 at 2.77 Å) [ZnTe₄ tetrahedron, angles 107 to 116°]. Te1 has 2 Zn at 2.77 Å (107° apart), 2 Gd at 3.12 Å and 2 Cs at 3.88 Å. Te2 has 1 Zn at 2.63 Å, 2 Gd at 3.12 Å and 3 Cs (2 at 3.90 and 1 at 4.24 Å). The shortest Gd–Zn distance is 3.76 Å.", "Formation energy: −1.418 eV per atom, from bcc Cs (space group Im-3m), hcp Gd (space group P6_3/mmc, antiferromagnetic in the lowest state that our search found in r²SCAN0, unlike the real metal), hcp Zn (space group P6_3/mmc) and trigonal Te (space group P3_121).", "Magnetism: antiferromagnetic, with no net moment. Spins are opposed in all of the Gd–Gd pairs at 4.46 Å and in all at 5.92 Å. The spins form alternating (112) layers, 3.5 Å apart. The pairs that Te bridges at over 140° are Gd–Te–Gd at 5.92 Å (143°), all opposed. The moments within atomic spheres, whose radii are about 0.4 of each atom's shortest bond and so grow with it, are Gd ±7.07 μB. r²SCAN searched the magnetic orders from nine collinear starts, and its best with opposed spins was then relaxed in r²SCAN0, as were parallel spins. In r²SCAN0 it lies 2.2 meV per Gd below them. In r²SCAN itself, the best order with opposed spins lies 2.1 meV per Gd below parallel spins.", "r²SCAN had relaxed the crystal to 37.40 Å³ per atom.", "Band gap (r²SCAN0): 3.09 eV on the run's own k-mesh. The search for edges between its points didn't find this state of the orbitals again, so the gap may be smaller."], "on_the_method": {"caveats": ["The search for edges between its points didn't find this state of the orbitals again, so the gap may be smaller."]}}, "run_times": {"this_calculation": ["r²SCAN single point, 13 runs (spin-polarised): from 14 s (12 atoms, 16 k-points) to 78 s (24 atoms, 12 k-points, light settings) on 4 vCPUs, summing to 8.3 min.", "r²SCAN single point, 4 runs (spin-polarised): from 7 s (24 atoms, 12 k-points, light settings) to 24 s (24 atoms, 48 k-points) on 16 vCPUs, summing to 54 s.", "r²SCAN relaxation, 4 runs (spin-polarised): from 14 s (12 atoms, 120 k-points, 2 steps) to 44 s (24 atoms, 72 k-points, 2 steps) on 16 vCPUs, summing to 1.8 min.", "r²SCAN0 single point (24 atoms, 8 k-points, spin-polarised): 77 s on 32 vCPUs (Intel Xeon).", "r²SCAN0 single point (12 atoms, 16 k-points, spin-polarised): 34 s on 16 vCPUs (AMD EPYC).", "PBEsol+U single point, 2 runs (spin-polarised): 23 s (24 atoms, 4 k-points) and 27 s (12 atoms, 10 k-points) on 4 vCPUs (Intel Xeon).", "r²SCAN0 single point (24 atoms, 8 k-points, spin-polarised): 9.0 min on 32 vCPUs (AMD EPYC).", "r²SCAN0 single point (12 atoms, 16 k-points, spin-polarised): 2.1 min on 16 vCPUs (AMD EPYC).", "r²SCAN0 relaxation (24 atoms, 8 k-points, spin-polarised, 4 steps): 3.9 min on 32 vCPUs (Intel Xeon).", "r²SCAN0 relaxation (12 atoms, 16 k-points, spin-polarised, 4 steps): 2.3 min on 16 vCPUs (Intel Xeon).", "r²SCAN single point with band energies, 2 runs (24 atoms, 48 k-points, spin-polarised): 48 s (bands at 34 k-points) and 54 s (bands at 55 k-points) on 16 vCPUs (AMD EPYC).", "r²SCAN0 single point with band energies (24 atoms, 8 k-points, bands at 2 k-points, spin-polarised): 92 s on 32 vCPUs (Intel Xeon).", "Together these used 11 vCPU-hours."]}}